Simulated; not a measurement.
{"subject": "Diffusion of one W adatom on bare anatase TiO₂(101)", "series": ["Adatoms on bare anatase TiO₂(101), in which the adatom changes", "W adatoms on bare faces of compounds and semiconductors, in which the substrate changes"], "substrate": "The cell has Ti₄₈O₉₆ and one adatom, in 11.33 × 10.25 Å at 90°, and is 28.3 Å high. The slab was cut from the bulk crystal, with 4 corrugated layers, of which the lowest is held. Its back is bare. Its lattice constants are r²SCAN+rVV10's. The clean slab was relaxed in each semilocal method, also from one random shake, which found nothing lower by over 0.02 eV.", "method": {"r²SCAN+rVV10": "Plane-wave PAW in the DFT code, with a cutoff of 570 eV (the middle of a smooth one), 2 × 2 k-points shifted off Γ, Gaussian smearing of 0.01 eV extrapolated to zero, and a dipole correction. Spin is collinear, with a free moment. Each site and saddle is converged to 0.03 eV/Å on DFT's own forces, and each saddle's DFT curvature along its path is negative or nearly zero, unless a doubt says otherwise. Forces had an SCF tolerance of 1e-6 eV an atom, which is looser than the default. Each energy had the default, and the program's search for lower electronic states.", "rev-vdW-DF2": "Converged in the same way in the same cell, with a cutoff of 510 eV. Its points began at r²SCAN+rVV10's, and it had no search of its own for other sites or paths.", "PBEsol": "Converged in the same way in the same cell, with a cutoff of 510 eV. Its points began at r²SCAN+rVV10's, and it had no search of its own for other sites or paths.", "HSE06+D3(BJ)": "Single points on r²SCAN+rVV10's structures, at 510 eV, with the search for lower electronic states. D3 has its published weights, under which its coefficients can jump along a path, so the barriers are HSE06's without it. Only each route's highest saddle was repeated.", "search": "The learned potential PET-MAD-S v1.6.0, corrected to this case's 262 r²SCAN+rVV10 points, proposed the structures. From 14 unlike places it found 8 sites and traced 10 paths between sites. Exchange with the surface's atoms isn't covered. Every energy here is DFT's, but which sites a saddle joins, and the stability of each point in other directions, rest on that corrected potential. Further rounds let routes stop at minima beneath the surface that lie above the lowest site, but DFT converged no lower route, so the sites and routes are the earlier rounds'.", "left_out": "The energies have no zero-point or thermal part, and no spin–orbit coupling. The cell is neutral, and the surface has no defects but those named."}, "known_errors": ["Against 87 measured barriers on flat faces, mostly of metals, r²SCAN+rVV10's median error is 26% (0.08 eV), more often too high than too low, which misses our mark of 20%. Between cases that share an adatom or a substrate and differ by over 0.1 eV, it has the right order in 169 of 186 pairs, with a mean error of 47% of the mean difference. The measurements have errors too, and those of different laboratories sometimes differ severalfold. Only 9 of them aren't on metals (Ge(001), Si(001), TiO2(110), graphene), and there the median error is 31% (0.09 eV), or 26% in PBEsol.", "Against 26 measured adsorption energies of metal atoms, nearly all on metals, r²SCAN+rVV10's median error is 26% (0.53 eV; always guessing the measured median gives 15%), and it binds too strongly in 21. That misses our mark of 10%.", "A harder search from other starts, begun on another potential, was made for 19 random cases of this sort (4 slower ones, on the less symmetric faces above all, had not ended, and may do worse). It changed 1 of 18 barriers by over 0.03 eV (+0.12 eV), and 3 more had a value in only one of the searches. Rearranged structures are only met by chance, and it met one over 0.1 eV below the usual search's lowest in 4 of those cases. In one its lowest site was 0.1 eV (3%) lower.", "Thicker or wider slabs of this sort weren't tried with an adatom."], "meanings": "An adsorption energy is from the clean slab and the free atom, and is negative where the atom binds. A barrier for hopping is the highest saddle on the lowest route that was found from the adatom's lowest site to a copy of it, less that site's energy. A structure counts as rearranged, and not as a site, if an atom of the slab has left its place, or if the adatom lies over 2 Å below where it would touch the slab from above (by covalent radii).", "doubts": ["Some of these results are doubtful; see the notes after them."], "energies_eV": {"adsorption energy": {"r²SCAN+rVV10": -3.859, "rev-vdW-DF2": -4.658, "HSE06+D3(BJ)": -3.135}, "adsorption energy in the rearranged structure": {"r²SCAN+rVV10": -5.151}}, "not_found": ["PBEsol lacks a value where a point relaxed away to another place.", "r²SCAN+rVV10 has no barrier for hopping in the easiest direction, as the paths that were tried lead down into a rearranged structure."], "agreement_between_methods": ["The adsorption energy spans 1.523 eV among these 3 methods, or 39% of their mean size.", "They agree on the sign of each energy that more than one of them gives."], "sites_and_saddles_in_r²SCAN+rVV10": {"lowest site": {"nearest_neighbours_A": "1 O at 1.89, 1 O at 1.95, 1 O at 1.96, 1 O at 2.04, 1 Ti at 2.45, 1 Ti at 2.93", "height_over_the_clean_slab's_outermost_atom_A": 0.25, "most_displaced_atom_of_the_slab": "O, by 0.54 Å", "adatom's_Bader_charge_e": 1.71, "adatom's_Hirshfeld_moment_muB": -0.16, "highest_filled_and_lowest_empty_level_at_the_sampled_k_points_from_the_vacuum_eV": {"r²SCAN+rVV10": [-4.41, -4.25], "HSE06+D3(BJ)": [-4.24, -3.86]}, "atoms_around_the_adatom_A": "W 0.00 0.00 0.00; O -1.86 0.36 -0.06; O 0.39 -1.86 -0.45; O 0.17 1.58 -1.16; O 2.03 0.15 -0.16; Ti -1.64 -1.42 -1.13; Ti 2.26 -1.48 -1.13; Ti -1.83 1.44 -1.83; Ti 2.19 1.40 -1.78; O -1.74 -0.41 -2.63; O 2.17 -0.48 -2.61; O -1.70 3.23 -1.01; Ti 0.19 3.71 -1.06; O 2.09 3.19 -0.99; O -1.57 -3.33 -1.62; O -3.55 -1.93 -0.86"}, "rearranged structure": {"energy_over_the_lowest_site_eV": -1.292, "place": "beneath the surface", "nearest_neighbours_A": "1 O at 1.98, 1 O at 1.99, 1 O at 2.00, 1 O at 2.10, 1 O at 2.11, 1 O at 2.22, 2 Ti at 2.67, 1 Ti at 2.87, 1 Ti at 2.90, 1 Ti at 2.95, 1 Ti at 3.09, 1 O at 3.14, 1 Ti at 3.18", "height_over_the_clean_slab's_outermost_atom_A": -3.46, "most_displaced_atom_of_the_slab": "O, by 0.80 Å", "adatom's_Bader_charge_e": 2.02, "adatom's_Hirshfeld_moment_muB": 0.0, "highest_filled_and_lowest_empty_level_at_the_sampled_k_points_from_the_vacuum_eV": {"r²SCAN+rVV10": [-4.51, -4.37]}, "atoms_around_the_adatom_A": "W 0.00 0.00 0.00; O -0.12 -1.83 -0.75; O -0.11 1.20 -1.58; O -0.08 -0.28 1.97; O -2.10 0.04 0.10; O 2.11 0.05 0.17; O -0.06 2.05 0.84; Ti 1.83 -1.77 -0.79; Ti 1.89 1.03 -1.59; Ti -2.08 -1.80 -0.82; Ti -2.14 1.07 -1.64; Ti 1.94 -0.49 2.16; Ti -2.10 -0.51 2.21; O 1.90 -0.77 -2.37; Ti -0.07 1.81 2.61; O 1.87 -2.29 1.18; O -2.07 -0.76 -2.36; O -2.06 -2.27 1.18; Ti -0.09 3.26 -0.80; O 1.77 2.88 -0.94; O -1.96 2.87 -0.95; O 1.77 1.31 2.91; O -1.92 1.29 2.94"}}, "clean_surface": {"band_edges_on_a_Γ_centred_2x2_mesh_from_the_vacuum_eV": {"r²SCAN+rVV10": [-7.74, -4.99], "HSE06+D3(BJ)": [-8.47, -4.58]}, "the_same_at_the_k_points_of_the_adatom's_runs,_which_can_miss_the_edges": {"r²SCAN+rVV10": [-7.77, -4.86], "HSE06+D3(BJ)": [-8.5, -4.44]}}, "free_atom": {"moment_muB": {"r²SCAN+rVV10": 6.0, "rev-vdW-DF2": 6.0, "PBEsol": 6.0, "HSE06+D3(BJ)": 6.0}, "note": "Each is that method's lowest state, while the real atom has 4 unpaired electrons (by ASE's table)."}, "notes_on_the_results": {"doubts": ["The search met a structure in which the atom has gone beneath the surface, or displaced or reacted with its atoms, and which is 1.29 eV lower in r²SCAN+rVV10. So any barriers are those of a metastable adatom, and the barrier to that structure, which wasn't calculated, may be lower.", "At the lowest site the atom lies within the top layers, with six or more of their atoms around it, so it is no ordinary adatom.", "For the lowest site, the program warned in r²SCAN+rVV10 that it couldn't confirm the electronic state as the lowest.", "For the lowest site, the program warned in HSE06+D3(BJ) that the gap may close between the k-points.", "For the lowest site, the program warned in HSE06+D3(BJ) that it couldn't confirm the electronic state as the lowest."]}, "run_times": ["r²SCAN+rVV10 relaxation of a clean slab (144 atoms): 575 s on 16 vCPUs (Intel Xeon).", "search for sites and paths on the learned potential PET-MAD-S v1.6.0 (145 atoms): 1,826 s on 16 vCPUs (Intel Xeon).", "r²SCAN+rVV10 single points that steer the search in the DFT code, 16 runs (145 atoms): 208 to 2,013 s each on 16 vCPUs (AMD EPYC, AMD EPYC 9755, Intel Xeon, Intel Xeon 6975P-C).", "search for sites and paths on the learned potential PET-MAD-S v1.6.0, corrected to the DFT points so far, 10 runs (145 atoms): 4,160 to 22,976 s each on 16 vCPUs (AMD EPYC, Intel Xeon).", "r²SCAN+rVV10 points that settle a minimum, and its search for lower states, in the DFT code, 2 runs (145 atoms): 3,708 to 4,940 s each on 16 vCPUs (AMD EPYC, Intel Xeon).", "r²SCAN+rVV10 points that settle a saddle, and its search for lower states, in the DFT code, 3 runs (145 atoms): 1,094 to 5,307 s each on 16 vCPUs (AMD EPYC).", "r²SCAN+rVV10 single points that steer the search in the DFT code, 7 runs (145 atoms): 18 to 57 s each on one H100.", "r²SCAN+rVV10 points that settle a minimum, and its search for lower states, in the DFT code, 6 runs (145 atoms): 117 to 245 s each on one H100.", "r²SCAN+rVV10 points that settle a saddle, and its search for lower states, in the DFT code, 14 runs (145 atoms): 78 to 311 s each on one H100.", "r²SCAN+rVV10 single point of a clean slab, with the search for lower states, in the DFT code (144 atoms): 631 s on 16 vCPUs (Intel Xeon).", "r²SCAN+rVV10 states of a free atom in the DFT code (1 atoms): 43 s on 8 vCPUs (AMD EPYC).", "r²SCAN+rVV10 single point of a clean slab, for its band edges, in the DFT code (144 atoms): 10 s on one H200.", "rev-vdW-DF2 relaxation of a clean slab, 2 runs (144 atoms): 95 to 493 s each on 16 vCPUs (AMD EPYC 9755, Intel Xeon).", "rev-vdW-DF2 single point of a clean slab, with the search for lower states, in the DFT code (144 atoms): 409 s on 16 vCPUs (Intel Xeon).", "rev-vdW-DF2 states of a free atom in the DFT code (1 atoms): 27 s on 8 vCPUs (AMD EPYC).", "rev-vdW-DF2 points that settle a minimum, and its search for lower states, in the DFT code (145 atoms): 119 s on one H100.", "PBEsol relaxation of a clean slab, 2 runs (144 atoms): 51 to 389 s each on 16 vCPUs (AMD EPYC 9755).", "PBEsol single point of a clean slab, with the search for lower states, in the DFT code (144 atoms): 182 s on 16 vCPUs (Intel Xeon 6975P-C).", "PBEsol states of a free atom in the DFT code (1 atoms): 14 s on 8 vCPUs (AMD EPYC).", "PBEsol points that settle a minimum, and its search for lower states, in the DFT code (145 atoms): 135 s on one H100.", "HSE06+D3(BJ) single point of a clean slab, with the search for lower states, in the DFT code (144 atoms): 79 s on one H100.", "HSE06+D3(BJ) states of a free atom in the DFT code (1 atoms): 36 s on 8 vCPUs (AMD EPYC).", "HSE06+D3(BJ) single point of a clean slab, for its band edges, in the DFT code (144 atoms): 15 s on one H100.", "HSE06+D3(BJ) single points, with the search for lower states, in the DFT code (145 atoms): 317 s on one H100."]}